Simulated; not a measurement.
{"formula": "NiRhCuZn", "space_group": "F-43m", "property": "vacancy", "of": {"defect": "Cu vacancy", "charge": 0}, "method": {"name": "r²SCAN supercell, relaxed in a fixed cell", "program": "dft", "known_error": "In 25 pure metals the vacancy's energy was 0.3 eV from the measured one on average and up to 1.1 eV off; no alloy or metallic compound was checked, and of magnetic compounds only two oxides, whose O vacancies were 0.3 and 0.9 eV too high."}, "notes": ["It is in a ferromagnetic supercell of 64 atoms that repeats every 10.1 Å.", "The remaining notes are on the crystal's structure and ground state.", "r²SCAN can give a metal moments that are too large, or that the real one lacks, and can choose the wrong order."], "caution": "Some of these results are doubtful; see the notes after them.", "structure": {"cell": {"a": 5.808}, "sites": [["Ni", "4a", 0, 0, 0], ["Rh", "4b", 0.5, 0.5, 0.5], ["Cu", "4c", 0.25, 0.25, 0.25], ["Zn", "4d", 0.75, 0.75, 0.75]], "relaxed_in": "r²SCAN", "starting_structure": "a calculated one from the Alexandria database"}, "values": {"formation_energy_with_its_atom_put_in_its_element_eV": 0.29, "the_same_with_no_atom_moved_eV": 1.62, "element_as": "fcc Cu (space group Fm-3m)", "change_of_net_moment_muB": -1.0}, "ground_state": {"method": "r²SCAN", "program": "dft", "energy_above_hull_meV_per_atom": 102, "magnetic_order": "ferromagnetic"}, "notes_on_the_results": {"notes": ["Relaxing moves the nearest atoms: 4 Ni by 0.16 Å outwards; 4 Rh by 0.82 Å inwards; 6 Zn by 0.20 Å outwards. The distances that shorten by 0.4 Å or more, to under 3.6 Å, are 6 Rh–Rh from 4.11 to 2.77 Å.", "One Zn lies 6.5 Å away, about as far as the supercell reaches, yet its bond to one Cu, which is 4.1 Å from the defect, goes from 2.90 to 3.03 Å. So the distortion may be that of the defect and its copies together, and a lone one's may differ. A learned potential (PET-OMat) gave DFT its first guess, and found no other low minimum by pushing the atoms around this vacancy. From the undistorted crystal, DFT reached the same energy.", "The crystal lies above a mixture that has elemental Cu, so Cu's chemical potential in it may be above the element's, which would raise the energy by as much."]}, "run_times": {"this_property": ["The learned potential PET-OMat, relaxations of a supercell with a vacancy (63 atoms, 1 defect position): 49 s on 16 vCPUs (AMD EPYC).", "r²SCAN relaxation in a fixed cell, 3 runs (3×3×3 k-mesh, spin-polarised): from 37 s (63 atoms, 4 steps) to 3.0 min (63 atoms, 9 steps) on 16 vCPUs, summing to 5.1 min.", "r²SCAN single point, 2 runs (4 atoms, spin-polarised): 12 s (432 k-points) and 32 s (3,456 k-points) on 4 vCPUs (Intel Xeon).", "r²SCAN single point, 2 runs (63 atoms, spin-polarised): 67 s (3×3×3 k-mesh) and 5.8 min (6×6×6 k-mesh) on 16 vCPUs (Intel Xeon).", "Together these used 3.5 vCPU-hours.", "Its runs, timed or not, include those on the perfect crystal, but not any shared ones behind its element's energy."]}}